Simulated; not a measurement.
{"formula": "KAl2Br7", "space_group": "P2_1/c", "property": "relaxed structure and formation energy", "method": {"name": "r²SCAN+rVV10", "program": "dft", "known_error": "On compounds with a large volume per atom in our tests, it missed measured formation enthalpies by 0.06 eV per atom and volumes by 1.7% on average. Its competing phases and elements may have used one too. Put on one zero, their energies agreed within 0.13 meV per atom in nine of ten, but about one magnetic run in fifty ended in another state."}, "notes": ["A learned potential took the relaxation's first steps, and DFT finished it. No distortion of lower symmetry was looked for, except any that an order of spins or orbitals brings, so the crystal may be unstable against one.", "The hull is built from a list of measured and predicted phases of these elements, in the same method. Most of those were relaxed by a learned potential and then loosely by DFT, which in a few left the potential's cell as it was.", "A label such as Al1 counts that element's sites, in the structure's order.", "The formation energy is relative to bcc K, fcc Al and solid Br₂.", "Our list of phases has no other structure of this formula, so none was compared.", "The gap of a halide in r²SCAN+rVV10 is typically 25 to 35% too narrow, by our tests."], "values": {"formation_energy_eV_per_atom": -1.431, "energy_above_hull_meV_per_atom": 11, "cohesive_energy_eV_per_atom": 3.31, "band_gap_eV": 4.77, "gap_is_direct": true, "least_direct_gap_eV": 4.77, "density_g_per_cm3": 3.27, "volume_Å3_per_atom": 33.13, "magnetic_order": "none", "dimensions_of_bonding": 3, "is_polar": false, "nearest_neighbours_Å": {"Al–Br": 2.28, "K–Br": 3.29}, "neighbours": {"K": "9 Br at 3.29 to 3.77 Å", "Al1 and Al2": "4 Br at 2.28 to 2.44 Å [AlBr₄ tetrahedron, angles 102 to 116°]", "Br1, Br5 and Br7": "1 Al at 2.28 Å and 1 K at 3.29 to 3.42 Å", "Br2, Br3 and Br4": "1 Al at 2.28 to 2.30 Å and 2 K at 3.38 to 3.77 Å", "Br6": "2 Al at 2.42 and 2.44 Å (108° apart)"}, "shortest_distances_of_other_pairs_Å": {"Al–Al": 3.94}, "lowest_mixture_of_other_formulas": [{"formula": "KAlBr4", "space_group": "Pnna", "share_of_atoms": 0.6, "formation_energy_eV_per_atom": -1.573, "structure_is_by_analogy": true}, {"formula": "AlBr3", "space_group": "C2/m", "share_of_atoms": 0.4, "formation_energy_eV_per_atom": -1.246, "structure_is_by_analogy": true}], "energy_above_that_mixture_meV_per_atom": 11}, "measured": ["Measured at an unlisted temperature: a = 10.678 Å, b = 10.822 Å, c = 14.444 Å and β = 123.34° (Rytter et al., Acta Crystallographica B 29, 1541, 1973; COD 2107147). The relaxed volume is 5.0% smaller. In the measured cell, the relaxed fractional coordinates put every atom within 0.17 Å of its measured place.", "Measured: volume 34.86 Å³/atom (diffraction)."], "structure": {"cell": {"a": 10.467, "b": 10.592, "c": 14.295, "beta": 123.27}, "sites": [["K", "4e", 0.1076, 0.1097, 0.3768], ["Al", "4e", 0.172, 0.7135, 0.4562], ["Al", "4e", 0.3951, 0.2083, 0.7938], ["Br", "4e", 0.0337, 0.0811, 0.1225], ["Br", "4e", 0.158, 0.6267, 0.0588], ["Br", "4e", 0.2138, 0.7114, 0.8257], ["Br", "4e", 0.2054, 0.0992, 0.7937], ["Br", "4e", 0.3764, 0.2194, 0.6276], ["Br", "4e", 0.38, 0.5769, 0.5873], ["Br", "4e", 0.4371, 0.1023, 0.3812]], "relaxed_in": "r²SCAN+rVV10", "before_relaxation": {"source": "a measured one from the Crystallography Open Database", "space_group": "P2_1/c", "cell": {"a": 10.678, "b": 10.822, "c": 14.444, "beta": 123.34}, "sites": [["K", "4e", 0.117, 0.1204, 0.3866], ["Al", "4e", 0.1738, 0.7118, 0.4547], ["Al", "4e", 0.4042, 0.2103, 0.7993], ["Br", "4e", 0.0222, 0.079, 0.1193], ["Br", "4e", 0.1546, 0.6308, 0.0541], ["Br", "4e", 0.2091, 0.713, 0.8244], ["Br", "4e", 0.2158, 0.1014, 0.7937], ["Br", "4e", 0.3824, 0.2253, 0.6319], ["Br", "4e", 0.382, 0.5844, 0.5908], ["Br", "4e", 0.4359, 0.1042, 0.3799]]}}, "notes_on_the_results": {"notes": ["Through its 4 Br, each Al shares a corner with 1 Al (Al–Br–Al 108°). That count leaves out K.", "The AlBr₃ in the mixture lies 26 meV per atom below a measured form, which is in space group P2_1/c (COD 1557154).", "The relaxed crystal is itself among the listed phases, one from the Materials Project, and the Materials Project or the COD lists a sample in its space group.", "No moments survive from a start with parallel spins.", "The band gap is direct, at Γ."]}, "run_times": {"relaxation_and_ground_state": ["The learned potential PET-MAD, first guess at the structure, which DFT may not use (40 atoms): 12 s on 4 vCPUs (Intel Xeon).", "r²SCAN+rVV10 single point, 2 runs (40 atoms): 25 s (8 k-points, spin-polarised) and 33 s (36 k-points) on 16 vCPUs (AMD EPYC).", "r²SCAN+rVV10 relaxation (40 atoms, 8 k-points, 7 steps): 28 s on 16 vCPUs (AMD EPYC).", "r²SCAN+rVV10 single point with band energies, 2 runs (40 atoms, 12 k-points): 18 s (bands at 5 k-points) and 46 s (bands at 32 k-points) on 16 vCPUs (AMD EPYC).", "Together these used 41 vCPU-minutes."]}}